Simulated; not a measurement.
{"formula": "Ca3Ga2N4", "space_group": "C2/m", "property": "dielectric response", "method": {"name": "r²SCAN perturbation theory, at 0 K", "program": "dft", "known_error": "In our tests against measurements, in r²SCAN, electronic permittivities of main-group and closed-shell compounds were typically 4% too high (65 crystals), and static ones under 20 were 4% off (85, mostly measured at room temperature)."}, "notes": ["In our tests on crystals that have gaps under 1.5 eV and no Pb or Bi, the electronic permittivity was up to 40% off.", "The indices and the reflectance, at normal incidence, hold well below the gap and above the vibrations, and the polarisability is by Clausius and Mossotti's relation. A single permittivity is a mean over directions, and the single index and the reflectance follow from the mean electronic permittivity. The principal indices are listed lowest first, and the birefringence is their spread.", "Tensors have x along a and y in the plane of a and b, and a Born tensor is that of the atom at its site's listed position, with a row for each direction of the field. An element's sites are numbered in the structure's order.", "The listed frequencies are harmonic, at Γ and transverse, with each degenerate set given once. Stability away from Γ wasn't calculated.", "The remaining notes are on the crystal's structure and ground state.", "The gap in r²SCAN is typically 20 to 30% too narrow, by our tests."], "caution": "Some of these results are doubtful; see the notes after them.", "structure": {"cell": {"a": 11.468, "b": 3.413, "c": 8.665, "beta": 130.07}, "sites": [["Ca", "2a", 0, 0, 0], ["Ca", "4i", 0.1781, 0, 0.7915], ["Ga", "4i", 0.3649, 0, 0.6429], ["N", "4i", 0.2401, 0, 0.3488], ["N", "4i", 0.4246, 0, 0.1304]], "relaxed_in": "r²SCAN", "starting_structure": "a calculated one from the Alexandria database"}, "values": {"static_permittivity": 15.3, "electronic_permittivity": 5.61, "ionic_permittivity": 9.67, "refractive_index": 2.37, "principal_refractive_indices": [2.223, 2.375, 2.499], "birefringence": 0.276, "reflectance_below_the_gap": 0.165, "electronic_polarisability_Å3_per_formula_unit": 18.8, "static_permittivity_tensor": [[13.9, 0, 1.0], [0, 18.4, 0], [1.0, 0, 13.5]], "electronic_permittivity_tensor": [[5.29, 0, 0.58], [0, 5.64, 0], [0.58, 0, 5.9]], "born_charges_e": [{"site": "Ca1", "mean": 2.24, "tensor": [[1.79, 0, -0.24], [0, 2.11, 0], [-0.32, 0, 2.81]]}, {"site": "Ca2", "mean": 2.44, "tensor": [[2.89, 0, -0.02], [0, 2.31, 0], [0.06, 0, 2.11]]}, {"site": "Ga", "mean": 2.27, "tensor": [[1.54, 0, 0.61], [0, 2.68, 0], [0.62, 0, 2.6]]}, {"site": "N1", "mean": -2.88, "tensor": [[-2.26, 0, 0.13], [0, -3.33, 0], [-0.03, 0, -3.05]]}, {"site": "N2", "mean": -2.95, "tensor": [[-3.07, 0, -0.61], [0, -2.72, 0], [-0.49, 0, -3.07]]}], "infrared_active_frequencies_cm-1": [144, 157, 189, 225, 294, 300, 307, 360, 382, 445, 546, 611], "permittivity_that_each_adds": [0.01, 0.66, 0.71, 0.04, 0.65, 3.63, 0.49, 0.6, 1.4, 0.42, 0.88, 0.19], "other_optical_frequencies_cm-1": [133, 167, 181, 232, 255, 284, 345, 355, 398, 456, 614, 653], "highest_polar_longitudinal_frequency_cm-1": 706}, "ground_state": {"method": "r²SCAN", "program": "dft", "energy_above_hull_meV_per_atom": 15, "magnetic_order": "none"}, "notes_on_the_results": {"notes": ["The k-mesh may be coarse for the vibrations. It wasn't refined further, since a small error in their forces would change the static permittivity by under 4%.", "The least direct gap is only 1.45 eV in r²SCAN, whose gaps are usually too narrow, so the electronic permittivity and the figures that grow with it may be too large. In our tests r²SCAN's ε∞ was 7% above measurement in GaAs, but 29% in Cu₂O, whose band edge has d states.", "Of the 9.67 that the ions add to the mean permittivity, 3.63 comes from the vibration at 300 cm⁻¹ (kinetic energy 87% N), 1.40 from that at 382 cm⁻¹ (82% N) and 0.88 from that at 546 cm⁻¹ (78% N and 21% Ga). The lowest vibration that adds 0.1 or more is at 157 cm⁻¹ (80% Ca and 16% Ga), and adds 0.66. The polar vibrations' mean frequency, weighted by what each adds and taken over inverse squares, is 283 cm⁻¹.", "The lowest optical vibration's kinetic energy is 71% Ga and 23% Ca, and the highest one's 93% N.", "The structure's symmetry forbids piezoelectricity.", "The remaining notes are on the crystal's structure and ground state.", "The crystal lies 15 meV per atom above another structure of this formula, a measured one (COD 4323350) in space group C2/c."]}, "run_times": {"this_property": ["r²SCAN DFPT Γ-point phonons, permittivity and Born charges with their ground state (9 atoms, 180 k-points, further k-points of its own for the field's response): 32 s on 16 vCPUs (AMD EPYC)."]}}